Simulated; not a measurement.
{"series": "Wet etching of Si(OH)₃–SiH₃, with 2 further water molecules", "what_changes": "the etchant", "about": "These values are gathered from the members' own records, and the series may have further members that aren't given here. A pair of members is compared in the methods that have both. The methods disagree on it if two put it in opposite orders, each by more than any stated margin, and it's otherwise too close to tell if one is within that margin. Signs are counted likewise. A percentage is null where the mean size is within the margin. Agreement between methods doesn't show that they're right.", "quantities": [{"quantity": "the free-energy barrier at 25 °C, in kJ/mol, as the largest rise from the separate reactants, their complex or an intermediate", "methods_and_checks": ["Each cluster is a free molecule, whose name gives the bond that breaks after a dash, or as atoms 1 and 2 of its SMILES, and one step's rate isn't a film's etch rate. The functionals' values are def2-TZVPD single points by PySCF 2.15.1, in SMD water unless another continuum is named, on B3LYP-D4's structures, which a learned potential proposed, and with B3LYP-D4's vibrations. Any CCSD(T) is Psi4 1.11's DLPNO, with MP2's correction to the basis limit and ωB97M-V's solvation. The separate reactants are the cluster alone, and the etchant with its waters, each at 1 mol/L but for water, which is pure. Every method's barrier is along the path whose top is the lowest found by ωB97M-V, though it may start from a minimum beside that path, and every method's highest free energy is on that same path, which needn't be the lowest by the other methods. These calculations missed their check against measurements. ωB97M-V's barriers are 13 kJ/mol (17%) off on average for molecules in water, and order 49 of 53 clearly different pairs rightly, but its differences are about as far off as the measured ones are large. Against films' etch rates it's 27 kJ/mol (30%) off for Si, Ge and their compounds, and 44 (54%) too low for metals' oxides. It orders only 24 of 35 clear pairs of films rightly, and wrongly makes nitride faster than silica in dilute HF, and Ge slower than Si in H₂O₂.", {"for": ["OH⁻"], "about": "Water's own path also runs in such a bath, so a barrier above water's doesn't mean that this etchant slows the step."}, {"for": ["H₂O₂, as an oxidant", "HO₂⁻, as an oxidant"], "about": "In our oxidations by peroxides, ωB97M-V is on average 14 kJ/mol (about 12% of the barrier) above CCSD(T) at 100 highest saddles whose O–O is over 1.7 Å, by up to 49, but on average level with it at 292 shorter ones. So a barrier with a long O–O is probably too high, and its choice between two mechanisms with unlike O–O lengths is unreliable."}, {"for": ["H₂O₂, as an oxidant", "HO₂⁻, as an oxidant"], "about": "The products' complex is the lowest oxidised form that was found, which may lie further steps beyond the last saddle."}], "members": [{"member": "water", "note": "Associative. Its record lists a doubt.", "ωB97M-V": 95.9, "PBE0-D3(BJ)": 94.1, "r²SCAN-D4": 88.0, "LC-ωPBE-D3(BJ)": 111.1, "CCSD(T)": 110.3, "ωB97M-V in C-PCM": 102.8}, {"member": "OH⁻", "note": "Associative.", "ωB97M-V": 45.8, "PBE0-D3(BJ)": 52.8, "r²SCAN-D4": 48.6, "LC-ωPBE-D3(BJ)": 48.1, "CCSD(T)": 51.3, "ωB97M-V in C-PCM": 43.8}, {"member": "HF", "note": "Associative.", "ωB97M-V": 83.1, "PBE0-D3(BJ)": 85.4, "r²SCAN-D4": 77.2, "LC-ωPBE-D3(BJ)": 105.2, "CCSD(T)": 95.5, "ωB97M-V in C-PCM": 96.6}, {"member": "F⁻", "note": "Associative. Its record lists a doubt.", "ωB97M-V": 35.0, "PBE0-D3(BJ)": 43.7, "r²SCAN-D4": 42.6, "LC-ωPBE-D3(BJ)": 59.2, "CCSD(T)": 40.7, "ωB97M-V in C-PCM": 35.6}, {"member": "HF₂⁻", "note": "Associative.", "ωB97M-V": 58.7, "PBE0-D3(BJ)": 63.2, "r²SCAN-D4": 58.7, "LC-ωPBE-D3(BJ)": 84.3, "CCSD(T)": 63.4, "ωB97M-V in C-PCM": 51.8}, {"member": "H₂O₂, as an oxidant", "note": "Oxidation in several steps.", "ωB97M-V": 102.0, "PBE0-D3(BJ)": 84.7, "r²SCAN-D4": 67.8, "LC-ωPBE-D3(BJ)": 122.4, "CCSD(T)": 96.9, "ωB97M-V in C-PCM": 98.6}, {"member": "HO₂⁻, as an oxidant", "note": "Oxidation in several steps.", "ωB97M-V": 29.9, "PBE0-D3(BJ)": 31.1, "r²SCAN-D4": 28.1, "LC-ωPBE-D3(BJ)": 52.3, "CCSD(T)": 23.3, "ωB97M-V in C-PCM": 28.4}], "agreement": {"margin": 4.0, "all methods": {"on_each_member's_sign": {"agree": 7, "disagree": 0}, "on_each_pair's_order": {"agree": 17, "disagree": 4}}, "PBE0-D3(BJ) against ωB97M-V": {"on_each_member's_sign": {"agree": 7, "disagree": 0}, "on_each_pair's_order": {"agree": 19, "disagree": 1, "too_close_to_tell": 1}, "mean_difference": 0.657, "mean_absolute_difference_as_percent_of_the_mean_size": 9.5, "mean_absolute_difference_in_changes_between_members_as_percent_of_their_mean_size": 26.3}, "r²SCAN-D4 against ωB97M-V": {"on_each_member's_sign": {"agree": 7, "disagree": 0}, "on_each_pair's_order": {"agree": 19, "disagree": 2}, "mean_difference": -5.63, "mean_absolute_difference_as_percent_of_the_mean_size": 13.4, "mean_absolute_difference_in_changes_between_members_as_percent_of_their_mean_size": 40.7}, "LC-ωPBE-D3(BJ) against ωB97M-V": {"on_each_member's_sign": {"agree": 7, "disagree": 0}, "on_each_pair's_order": {"agree": 19, "disagree": 2}, "mean_difference": 18.9, "mean_absolute_difference_as_percent_of_the_mean_size": 29.4, "mean_absolute_difference_in_changes_between_members_as_percent_of_their_mean_size": 23.9}, "CCSD(T) against ωB97M-V": {"on_each_member's_sign": {"agree": 7, "disagree": 0}, "on_each_pair's_order": {"agree": 19, "disagree": 1, "too_close_to_tell": 1}, "mean_difference": 4.43, "mean_absolute_difference_as_percent_of_the_mean_size": 12.1, "mean_absolute_difference_in_changes_between_members_as_percent_of_their_mean_size": 26.4}, "ωB97M-V in C-PCM against ωB97M-V": {"on_each_member's_sign": {"agree": 7, "disagree": 0}, "on_each_pair's_order": {"agree": 19, "disagree": 1, "too_close_to_tell": 1}, "mean_difference": 1.03, "mean_absolute_difference_as_percent_of_the_mean_size": 7.7, "mean_absolute_difference_in_changes_between_members_as_percent_of_their_mean_size": 22.5}}}, {"quantity": "the path's highest free energy above the separate reactants at 25 °C, in kJ/mol", "methods_and_checks": ["Each cluster is a free molecule, whose name gives the bond that breaks after a dash, or as atoms 1 and 2 of its SMILES, and one step's rate isn't a film's etch rate. The functionals' values are def2-TZVPD single points by PySCF 2.15.1, in SMD water unless another continuum is named, on B3LYP-D4's structures, which a learned potential proposed, and with B3LYP-D4's vibrations. Any CCSD(T) is Psi4 1.11's DLPNO, with MP2's correction to the basis limit and ωB97M-V's solvation. The separate reactants are the cluster alone, and the etchant with its waters, each at 1 mol/L but for water, which is pure. Every method's barrier is along the path whose top is the lowest found by ωB97M-V, though it may start from a minimum beside that path, and every method's highest free energy is on that same path, which needn't be the lowest by the other methods. These calculations missed their check against measurements. ωB97M-V's barriers are 13 kJ/mol (17%) off on average for molecules in water, and order 49 of 53 clearly different pairs rightly, but its differences are about as far off as the measured ones are large. Against films' etch rates it's 27 kJ/mol (30%) off for Si, Ge and their compounds, and 44 (54%) too low for metals' oxides. It orders only 24 of 35 clear pairs of films rightly, and wrongly makes nitride faster than silica in dilute HF, and Ge slower than Si in H₂O₂.", {"for": ["OH⁻"], "about": "Water's own path also runs in such a bath, so a barrier above water's doesn't mean that this etchant slows the step."}, {"for": ["H₂O₂, as an oxidant", "HO₂⁻, as an oxidant"], "about": "In our oxidations by peroxides, ωB97M-V is on average 14 kJ/mol (about 12% of the barrier) above CCSD(T) at 100 highest saddles whose O–O is over 1.7 Å, by up to 49, but on average level with it at 292 shorter ones. So a barrier with a long O–O is probably too high, and its choice between two mechanisms with unlike O–O lengths is unreliable."}, {"for": ["H₂O₂, as an oxidant", "HO₂⁻, as an oxidant"], "about": "The products' complex is the lowest oxidised form that was found, which may lie further steps beyond the last saddle."}], "members": [{"member": "water", "ωB97M-V": 95.9, "PBE0-D3(BJ)": 94.1, "r²SCAN-D4": 88.0, "LC-ωPBE-D3(BJ)": 111.1, "CCSD(T)": 110.3, "ωB97M-V in C-PCM": 102.8}, {"member": "OH⁻", "ωB97M-V": 20.7, "PBE0-D3(BJ)": 25.0, "r²SCAN-D4": 18.1, "LC-ωPBE-D3(BJ)": 27.0, "CCSD(T)": 24.7, "ωB97M-V in C-PCM": 11.7}, {"member": "HF", "ωB97M-V": 83.1, "PBE0-D3(BJ)": 85.4, "r²SCAN-D4": 77.2, "LC-ωPBE-D3(BJ)": 105.2, "CCSD(T)": 95.5, "ωB97M-V in C-PCM": 96.6}, {"member": "F⁻", "ωB97M-V": 35.0, "PBE0-D3(BJ)": 40.4, "r²SCAN-D4": 34.7, "LC-ωPBE-D3(BJ)": 59.2, "CCSD(T)": 40.7, "ωB97M-V in C-PCM": 29.7}, {"member": "HF₂⁻", "ωB97M-V": 58.7, "PBE0-D3(BJ)": 63.2, "r²SCAN-D4": 58.7, "LC-ωPBE-D3(BJ)": 84.3, "CCSD(T)": 63.4, "ωB97M-V in C-PCM": 51.8}, {"member": "H₂O₂, as an oxidant", "ωB97M-V": 102.0, "PBE0-D3(BJ)": 84.7, "r²SCAN-D4": 67.8, "LC-ωPBE-D3(BJ)": 122.4, "CCSD(T)": 96.9, "ωB97M-V in C-PCM": 98.6}, {"member": "HO₂⁻, as an oxidant", "ωB97M-V": 22.4, "PBE0-D3(BJ)": 18.6, "r²SCAN-D4": 11.5, "LC-ωPBE-D3(BJ)": 48.9, "CCSD(T)": 16.0, "ωB97M-V in C-PCM": 11.3}], "agreement": {"margin": 4.0, "all methods": {"on_each_member's_sign": {"agree": 7, "disagree": 0}, "on_each_pair's_order": {"agree": 18, "disagree": 3}}, "PBE0-D3(BJ) against ωB97M-V": {"on_each_member's_sign": {"agree": 7, "disagree": 0}, "on_each_pair's_order": {"agree": 18, "disagree": 1, "too_close_to_tell": 2}, "mean_difference": -0.914, "mean_absolute_difference_as_percent_of_the_mean_size": 9.4, "mean_absolute_difference_in_changes_between_members_as_percent_of_their_mean_size": 20.7}, "r²SCAN-D4 against ωB97M-V": {"on_each_member's_sign": {"agree": 7, "disagree": 0}, "on_each_pair's_order": {"agree": 18, "disagree": 2, "too_close_to_tell": 1}, "mean_difference": -8.83, "mean_absolute_difference_as_percent_of_the_mean_size": 14.8, "mean_absolute_difference_in_changes_between_members_as_percent_of_their_mean_size": 29.4}, "LC-ωPBE-D3(BJ) against ωB97M-V": {"on_each_member's_sign": {"agree": 7, "disagree": 0}, "on_each_pair's_order": {"agree": 20, "disagree": 0, "too_close_to_tell": 1}, "mean_difference": 20.0, "mean_absolute_difference_as_percent_of_the_mean_size": 33.6, "mean_absolute_difference_in_changes_between_members_as_percent_of_their_mean_size": 19.4}, "CCSD(T) against ωB97M-V": {"on_each_member's_sign": {"agree": 7, "disagree": 0}, "on_each_pair's_order": {"agree": 18, "disagree": 1, "too_close_to_tell": 2}, "mean_difference": 4.24, "mean_absolute_difference_as_percent_of_the_mean_size": 12.6, "mean_absolute_difference_in_changes_between_members_as_percent_of_their_mean_size": 22.6}, "ωB97M-V in C-PCM against ωB97M-V": {"on_each_member's_sign": {"agree": 7, "disagree": 0}, "on_each_pair's_order": {"agree": 18, "disagree": 1, "too_close_to_tell": 2}, "mean_difference": -2.19, "mean_absolute_difference_as_percent_of_the_mean_size": 13.4, "mean_absolute_difference_in_changes_between_members_as_percent_of_their_mean_size": 24.9}}}, {"quantity": "the free energy of the whole reaction with the neutral reagent, between separate molecules with no explicit water at 25 °C, in kJ/mol", "methods_and_checks": ["Each cluster is a free molecule, whose name gives the bond that breaks after a dash, or as atoms 1 and 2 of its SMILES, and one step's rate isn't a film's etch rate. The functionals' values are def2-TZVPD single points by PySCF 2.15.1, in SMD water unless another continuum is named, on B3LYP-D4's structures, which a learned potential proposed, and with B3LYP-D4's vibrations. Any CCSD(T) is Psi4 1.11's DLPNO, with MP2's correction to the basis limit and ωB97M-V's solvation. The separate reactants are the cluster alone, and the etchant with its waters, each at 1 mol/L but for water, which is pure.", "Against eight measured equilibria, ωB97M-V's net reactions are 28 kJ/mol (109%) too favourable for the four in which HF replaces a borate's OH, and 6 (47%) off on average for the rest.", {"for": ["HF"], "about": "Against the NBS tables (Wagman et al., J. Phys. Chem. Ref. Data 11, Suppl. 2, 1982), ωB97M-V in SMD hydrates a lone HF 14 kJ/mol (43%) too weakly, and a water 4 kJ/mol (16%) too strongly, which by itself makes the side with HF too high."}], "members": [{"member": "water", "ωB97M-V": -129.6, "PBE0-D3(BJ)": -109.9, "r²SCAN-D4": -124.5, "LC-ωPBE-D3(BJ)": -115.9, "CCSD(T)": -125.7, "ωB97M-V in C-PCM": -133.7}, {"member": "HF", "ωB97M-V": -163.8, "PBE0-D3(BJ)": -142.8, "r²SCAN-D4": -160.7, "LC-ωPBE-D3(BJ)": -148.9, "CCSD(T)": -160.9, "ωB97M-V in C-PCM": -165.5}, {"member": "H₂O₂, as an oxidant", "ωB97M-V": -546.9, "PBE0-D3(BJ)": -521.1, "r²SCAN-D4": -536.5, "LC-ωPBE-D3(BJ)": -535.5, "CCSD(T)": -557.8, "ωB97M-V in C-PCM": -549.1}], "agreement": {"margin": 4.0, "all methods": {"on_each_member's_sign": {"agree": 3, "disagree": 0}, "on_each_pair's_order": {"agree": 3, "disagree": 0}}, "PBE0-D3(BJ) against ωB97M-V": {"on_each_member's_sign": {"agree": 3, "disagree": 0}, "on_each_pair's_order": {"agree": 3, "disagree": 0}, "mean_difference": 22.2, "mean_absolute_difference_as_percent_of_the_mean_size": 7.9, "mean_absolute_difference_in_changes_between_members_as_percent_of_their_mean_size": 1.5}, "r²SCAN-D4 against ωB97M-V": {"on_each_member's_sign": {"agree": 3, "disagree": 0}, "on_each_pair's_order": {"agree": 3, "disagree": 0}, "mean_difference": 6.2, "mean_absolute_difference_as_percent_of_the_mean_size": 2.2, "mean_absolute_difference_in_changes_between_members_as_percent_of_their_mean_size": 1.7}, "LC-ωPBE-D3(BJ) against ωB97M-V": {"on_each_member's_sign": {"agree": 3, "disagree": 0}, "on_each_pair's_order": {"agree": 3, "disagree": 0}, "mean_difference": 13.3, "mean_absolute_difference_as_percent_of_the_mean_size": 4.8, "mean_absolute_difference_in_changes_between_members_as_percent_of_their_mean_size": 0.8}, "CCSD(T) against ωB97M-V": {"on_each_member's_sign": {"agree": 3, "disagree": 0}, "on_each_pair's_order": {"agree": 3, "disagree": 0}, "mean_difference": -1.37, "mean_absolute_difference_as_percent_of_the_mean_size": 2.1, "mean_absolute_difference_in_changes_between_members_as_percent_of_their_mean_size": 3.5}, "ωB97M-V in C-PCM against ωB97M-V": {"on_each_member's_sign": {"agree": 3, "disagree": 0}, "on_each_pair's_order": {"agree": 3, "disagree": 0}, "mean_difference": -2.67, "mean_absolute_difference_as_percent_of_the_mean_size": 1.0, "mean_absolute_difference_in_changes_between_members_as_percent_of_their_mean_size": 0.6}}}]}